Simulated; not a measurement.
{"formula": "AlNpO3", "space_group": "R-3c", "property": "Bader charges", "method": {"name": "r²SCAN+U (U = 1 eV on Np), with Bader's analysis of the density", "program": "our DFT code", "known_error": "In our tests on over 100 crystals, our DFT code's and VASP's mean charges of an element differed by 0.01 e in the median, and by about 0.3 e at most, in perchlorates, where our DFT code's match a calculation with all the electrons."}, "notes": ["A Bader charge is not an oxidation state: in a salt it's usually smaller, and in an alloy it also counts how the atoms share the space.", "Our own script averages the atoms' charges, and gives any maximum of the density on a bond between two like atoms of a non-metal or metalloid to those atoms.", "The values leave out spin–orbit coupling.", "The remaining notes are on the crystal's structure and ground state.", "The ground state's moments on neptunium are the spins alone, without the orbital moments that spin–orbit coupling brings. The real moments on neptunium, and their order, may be quite different, or they may vanish.", "With spin–orbit coupling a gap in r²SCAN+U is usually too narrow, so it needn't be nearer the real one than the gap without.", "r²SCAN+U can choose the wrong magnetic order, or give one to a crystal that really has none."], "structure": {"cell": {"a": 5.326, "c": 12.99}, "sites": [["Al", "6b", 0, 0, 0], ["Np", "6a", 0, 0, 0.25], ["O", "18e", 0.4717, 0, 0.25]], "relaxed_in": "r²SCAN+U (U = 1 eV on Np)", "starting_structure": "a calculated one from the Open Quantum Materials Database"}, "values": {"mean_charges_e": {"Al": 2.6, "Np": 2.15, "O": -1.58}, "mean_basin_volumes_Å3": {"Al": 3.0, "Np": 16.8, "O": 11.1}}, "ground_state": {"method": "r²SCAN+U", "program": "our DFT code", "energy_above_hull_meV_per_atom": 0, "magnetic_order": "antiferromagnetic"}, "run_times": {"this_property": ["Our DFT code, r²SCAN+U single point with Bader charges (10 atoms, 7×7×7 k-mesh, spin-polarised): 73 s on 4 vCPUs (Intel Xeon)."]}}